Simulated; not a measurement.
{"material": "amorphous SiO₂/largely crystalline HfO₂ with an oxide layer of 50% Sm and 50% V", "family": "dipole layers between amorphous silica and largely crystalline hafnia", "design": {"dopant": "Sm", "codopant": "V", "share": 50}, "added_cations_1e14_per_cm2": {"Sm": 3.63, "V": 3.63}, "method": "Learned potentials made this structure. NEP89 quenched the two films, and PET-MAD relaxed them, and then, with every mass set to 25 u, melted the middle of the stack at 5000 K, held it at 3200 K for 4.5 ps, cooled it to 1400 K in 9 ps and then to 100 K, and relaxed it. r²SCAN in our DFT code at 500 eV (PAW, Γ point, dipole correction) then relaxed it for up to 12 steps, towards 0.12 eV/Å. Atoms tagged 0 stayed where the potentials put them, and those tagged 2 moved as one body. The undoped stacks' and crystalline oxides' values were calculated beforehand in our DFT code, with the same PAW files. A threshold shift is the vacuum step of a blank, which is the same stack with a layer of HfO₂, less this stack's. The learned potential is poor for open 4f shells, so it melted Y in place of Sm, and only the DFT relaxation tells the two apart. There Sm is trivalent, with its 4f electrons held in the core, so their levels are left out of the gap.", "check_against_measurements": "This method missed its check: for six elements, differences between mean shifts were 0.32 V off, where 0.25 was allowed and predicting no change gives 0.44. That supports a large change's direction, and not its size. The other quantities are unchecked. No measured shift was compared for Sm. No measured shift was compared for V.", "limits": "There is no silicon channel, gate metal or fixed charge, and the layer was put at the interface by hand. The potentials have no explicit long-range electrostatics. PET-MAD's energies favour large dipoles more than r²SCAN's do, so it probably exaggerates differences between layers. The slab's free faces can set its gap. The melt's height is fixed by an assumed volume for each oxide, which the added thickness mostly repeats.", "note": "This is one small glass. Its step scatters from glass to glass by 0.6 to 1.2 V, depending on the layer, so only the mean of many is a prediction. A state's shares are as our DFT code divides it among the atoms, and another division would give other shares.", "caution": "Some of these results are doubtful; see the notes after them.", "zero_of_the_shifts": "The blank only adds HfO₂ to HfO₂, which should shift nothing, yet its vacuum step lies 0.26 ± 0.05 V from that of the stack with no layer, for an unknown cause. So the zero of these shifts is unsure by about that much, and those from the blank were mostly more negative than the measured ones. This layer's mean shift is negative from the blank and positive from the stack with no layer, so the calculation doesn't show which way it moves a threshold.", "threshold_shift_of_all_cells_V": {"mean": -0.241, "standard_error": 0.066, "cells": 127, "mean_from_the_stack_with_no_layer": 0.026}, "r2SCAN": {"vacuum_step_hafnia_less_silica_eV": -1.24, "slab_gap_eV": 1.465, "highest_filled_state_shares": {"Si": 0.0, "O": 0.94, "Hf": 0.04, "V": 0.0, "Sm": 0.01}, "lowest_empty_state_shares": {"Si": 0.0, "O": 0.23, "Hf": 0.01, "V": 0.74, "Sm": 0.02}, "threshold_shift_V": -0.454, "largest_force_left_eV_per_angstrom": 0.112, "dopants": {"Sm": {"effective_coordination_number": 5.48, "oxygen_bond_angstrom": 2.315, "share_of_its_oxygens_on_Si": 0.23, "share_of_its_oxygens_on_Hf": 0.55}, "V": {"effective_coordination_number": 3.96, "oxygen_bond_angstrom": 1.736, "share_of_its_oxygens_on_Si": 0.12, "share_of_its_oxygens_on_Hf": 0.44}}, "Si_O_Si_bridges": 44, "oxygens_on_one_Si": 8, "O_O_bonds": 0}, "structure_from_the_learned_potentials": {"cell_angstrom": [10.5, 10.5, 30.0], "elements": "Si O O O O O Si O O O O O Si Si O Si O O O Si O O O Si O Si Si Si O O Si Si O Si Si Si O O O Si Si O Si O O Si O O O O O Si O Si O O O O Si O Si O Si O O O O O O O O O O O O O O O Hf Hf O O O O O Hf Hf Hf Hf O O O O O O O Hf O Hf Hf O Hf O Hf Hf O O O O O Hf O O O O O O Hf O O O Hf O O Hf Hf O Hf O O Hf O Hf Hf O Hf O O O O O O Hf Hf O V O V O O Sm O O O O Sm O V Sm V O Sm O O O O O O", "tags": "110111110011111110000100100001110110001000001000001010101010001011100111111222121221212111212211212222212221112112122112121111122212212211122211111111111111111111111111", "positions_angstrom": [[0.692, 1.792, 11.73], [10.226, 6.192, 15.172], [5.498, 1.942, 7.972], [5.433, 8.479, 12.156], [10.301, 1.055, 12.826], [3.625, 7.551, 10.358], [2.457, 6.655, 9.655], [0.864, 3.822, 15.625], [8.62, 5.064, 6.872], [3.021, 6.167, 8.178], [4.988, 1.56, 12.468], [8.057, 5.066, 11.921], [5.177, 7.709, 10.728], [8.086, 4.036, 13.176], [7.559, 8.802, 14.125], [0.288, 4.856, 14.482], [5.938, 6.274, 10.843], [2.45, 4.68, 5.969], [6.457, 4.384, 8.201], [3.416, 8.642, 6.433], [3.221, 0.674, 7.612], [8.173, 5.997, 9.474], [1.993, 8.897, 7.229], [6.089, 3.212, 7.149], [7.71, 5.366, 17.087], [8.752, 9.887, 7.494], [2.376, 6.126, 6.663], [6.188, 8.374, 7.984], [5.011, 3.895, 6.146], [3.954, 1.73, 10.094], [1.955, 4.469, 11.976], [6.499, 1.285, 13.057], [9.232, 0.253, 6.194], [7.572, 6.271, 10.973], [1.817, 3.801, 16.92], [0.744, 7.982, 7.755], [3.233, 3.182, 7.964], [9.786, 8.64, 7.666], [1.131, 7.548, 9.294], [7.53, 5.58, 7.988], [8.826, 3.444, 6.773], [0.48, 1.343, 7.812], [0.002, 1.269, 6.252], [3.533, 9.895, 5.402], [2.068, 5.518, 10.737], [3.462, 3.5, 6.365], [7.404, 2.807, 6.302], [4.726, 8.61, 7.366], [8.807, 0.345, 8.813], [3.287, 2.171, 5.458], [6.9, 0.742, 17.205], [3.953, 1.818, 8.513], [2.245, 1.256, 11.915], [2.821, 0.724, 6.005], [3.364, 3.615, 12.016], [9.991, 2.781, 5.845], [7.467, 2.581, 12.762], [9.069, 2.975, 8.315], [6.962, 8.838, 12.607], [6.768, 6.92, 7.566], [9.789, 1.638, 8.872], [0.836, 6.633, 6.825], [3.658, 2.038, 11.665], [7.237, 9.408, 7.32], [7.208, 10.463, 12.286], [10.475, 1.555, 10.3], [0.779, 3.409, 11.698], [3.229, 7.18, 5.752], [1.272, 0.677, 5.491], [7.915, 7.767, 11.712], [9.587, 4.004, 13.76], [5.988, 8.549, 9.582], [2.761, 2.463, 16.981], [6.201, 5.408, 20.892], [1.248, 0.222, 18.727], [10.057, 5.373, 24.548], [2.0, 5.379, 24.588], [7.568, 3.631, 22.78], [2.538, 1.939, 19.091], [0.852, 0.124, 24.168], [7.6, 8.645, 17.047], [10.094, 3.623, 22.591], [2.001, 8.872, 24.588], [5.377, 6.114, 15.753], [4.801, 5.385, 24.529], [10.413, 0.112, 20.455], [3.432, 8.878, 23.053], [10.307, 3.633, 20.427], [2.349, 5.468, 19.146], [6.379, 8.603, 20.975], [4.803, 1.884, 24.531], [0.896, 8.759, 20.355], [10.094, 7.125, 22.592], [4.843, 7.13, 22.571], [4.069, 0.723, 18.556], [3.528, 3.754, 19.169], [8.685, 5.381, 23.076], [5.693, 3.446, 16.39], [8.684, 1.881, 23.075], [0.852, 7.126, 24.17], [7.57, 7.133, 22.78], [6.093, 0.133, 24.163], [4.802, 8.882, 24.527], [1.636, 8.655, 18.446], [0.853, 3.624, 24.17], [2.314, 0.125, 22.77], [4.842, 3.628, 22.575], [8.983, 10.454, 15.655], [8.504, 7.141, 19.114], [3.653, 5.529, 20.878], [6.094, 3.632, 24.163], [8.902, 5.366, 20.944], [3.693, 8.908, 20.936], [7.242, 5.383, 24.592], [3.893, 1.825, 20.857], [2.316, 3.628, 22.773], [10.057, 8.881, 24.547], [7.482, 9.057, 19.372], [6.779, 0.504, 19.915], [2.003, 1.874, 24.587], [8.988, 1.841, 20.786], [6.094, 7.132, 24.16], [6.446, 3.277, 19.304], [0.606, 6.838, 18.56], [4.959, 7.254, 20.412], [7.448, 5.264, 19.314], [8.899, 3.757, 19.013], [3.433, 1.877, 23.056], [7.244, 1.884, 24.598], [7.566, 0.134, 22.781], [4.944, 3.82, 20.54], [7.241, 8.884, 24.593], [3.432, 5.38, 23.055], [4.89, 10.43, 20.332], [2.313, 7.128, 22.768], [8.684, 8.883, 23.074], [8.982, 8.94, 20.94], [0.912, 5.352, 20.598], [5.77, 6.365, 18.683], [4.841, 0.131, 22.574], [10.061, 1.875, 24.544], [10.092, 0.121, 22.588], [10.101, 7.082, 20.467], [7.95, 1.886, 18.939], [0.963, 0.69, 16.049], [7.01, 9.965, 16.026], [7.15, 4.661, 14.348], [10.056, 0.311, 16.999], [1.096, 3.634, 18.468], [1.218, 9.185, 14.21], [4.732, 1.429, 16.437], [9.093, 10.43, 18.85], [9.462, 1.821, 17.429], [5.397, 9.522, 15.967], [6.414, 0.96, 14.638], [4.753, 7.671, 17.163], [5.433, 8.943, 18.825], [2.095, 9.966, 15.414], [9.376, 7.033, 16.931], [6.464, 4.868, 15.937], [1.038, 1.951, 20.57], [9.669, 9.82, 13.691], [0.028, 8.948, 17.184], [1.498, 5.16, 13.384], [2.764, 8.895, 16.668], [3.22, 7.309, 18.863], [3.331, 0.408, 14.888], [2.55, 5.224, 17.116]]}, "structure_after_r2SCAN": {"cell_angstrom": [10.5, 10.5, 30.0], "elements": "Si O O O O O Si O O O O O Si Si O Si O O O Si O O O Si O Si Si Si O O Si Si O Si Si Si O O O Si Si O Si O O Si O O O O O Si O Si O O O O Si O Si O Si O O O O O O O O O O O O O O O Hf Hf O O O O O Hf Hf Hf Hf O O O O O O O Hf O Hf Hf O Hf O Hf Hf O O O O O Hf O O O O O O Hf O O O Hf O O Hf Hf O Hf O O Hf O Hf Hf O Hf O O O O O O Hf Hf O V O V O O Sm O O O O Sm O V Sm V O Sm O O O O O O", "tags": "110111110011111110000100100001110110001000001000001010101010001011100111111222121221212111212211212222212221112112122112121111122212212211122211111111111111111111111111", "positions_angstrom": [[0.712, 1.777, 11.695], [10.073, 6.18, 14.798], [5.498, 1.942, 7.972], [5.369, 8.419, 12.134], [10.317, 1.073, 12.805], [3.591, 7.609, 10.309], [2.452, 6.667, 9.635], [0.674, 3.817, 15.479], [8.62, 5.064, 6.872], [3.021, 6.167, 8.178], [5.0, 1.472, 12.39], [7.955, 4.954, 11.778], [5.142, 7.705, 10.679], [8.066, 3.882, 12.978], [7.446, 8.696, 14.083], [0.2, 4.807, 14.267], [5.882, 6.257, 10.752], [2.45, 4.68, 5.969], [6.457, 4.384, 8.201], [3.416, 8.642, 6.433], [3.221, 0.674, 7.612], [8.188, 6.008, 9.445], [1.993, 8.897, 7.229], [6.089, 3.212, 7.149], [7.56, 5.268, 16.871], [8.752, 9.887, 7.494], [2.376, 6.126, 6.663], [6.188, 8.374, 7.984], [5.011, 3.895, 6.146], [3.939, 1.695, 10.076], [2.008, 4.43, 11.904], [6.526, 1.179, 12.897], [9.232, 0.253, 6.194], [7.512, 6.219, 10.913], [1.673, 3.772, 16.732], [0.744, 7.982, 7.755], [3.233, 3.182, 7.964], [9.786, 8.64, 7.666], [1.11, 7.537, 9.296], [7.53, 5.58, 7.988], [8.826, 3.444, 6.773], [0.48, 1.343, 7.812], [0.002, 1.269, 6.252], [3.533, 9.895, 5.402], [2.138, 5.509, 10.704], [3.462, 3.5, 6.365], [7.404, 2.807, 6.302], [4.726, 8.61, 7.366], [8.807, 0.345, 8.813], [3.287, 2.171, 5.458], [6.807, 0.674, 17.007], [3.953, 1.818, 8.513], [2.25, 1.22, 11.894], [2.821, 0.724, 6.005], [3.406, 3.567, 12.0], [9.991, 2.781, 5.845], [7.503, 2.428, 12.51], [9.069, 2.975, 8.315], [6.899, 8.742, 12.562], [6.768, 6.92, 7.566], [9.789, 1.638, 8.872], [0.836, 6.633, 6.825], [3.663, 1.988, 11.642], [7.237, 9.408, 7.32], [7.216, 10.33, 12.168], [10.472, 1.491, 10.29], [0.847, 3.382, 11.542], [3.229, 7.18, 5.752], [1.272, 0.677, 5.491], [7.868, 7.676, 11.694], [9.581, 3.897, 13.495], [5.993, 8.564, 9.58], [2.575, 2.413, 16.778], [6.054, 5.348, 20.667], [1.079, 0.185, 18.471], [9.899, 5.315, 24.294], [1.842, 5.32, 24.333], [7.41, 3.572, 22.525], [2.39, 1.88, 18.878], [0.694, 0.065, 23.914], [7.473, 8.583, 16.861], [9.936, 3.564, 22.336], [1.843, 8.814, 24.333], [5.337, 6.008, 15.381], [4.643, 5.326, 24.275], [10.254, 0.07, 20.217], [3.274, 8.819, 22.799], [10.157, 3.59, 20.187], [2.195, 5.431, 18.944], [6.21, 8.571, 20.739], [4.645, 1.826, 24.277], [0.726, 8.72, 20.118], [9.936, 7.066, 22.337], [4.684, 7.071, 22.316], [3.885, 0.622, 18.343], [3.366, 3.698, 18.939], [8.527, 5.322, 22.821], [5.533, 3.391, 16.221], [8.526, 1.822, 22.821], [0.694, 7.067, 23.916], [7.412, 7.074, 22.526], [5.935, 0.074, 23.908], [4.643, 8.824, 24.273], [1.508, 8.62, 18.241], [0.695, 3.566, 23.916], [2.156, 0.066, 22.515], [4.684, 3.57, 22.32], [8.889, 10.373, 15.486], [8.328, 7.072, 18.898], [3.501, 5.479, 20.632], [5.936, 3.573, 23.908], [8.752, 5.3, 20.696], [3.525, 8.856, 20.676], [7.083, 5.324, 24.338], [3.751, 1.772, 20.611], [2.158, 3.57, 22.518], [9.899, 8.823, 24.293], [7.334, 9.012, 19.127], [6.636, 0.447, 19.664], [1.845, 1.816, 24.333], [8.839, 1.785, 20.53], [5.936, 7.074, 23.905], [6.298, 3.207, 19.08], [0.476, 6.789, 18.351], [4.808, 7.2, 20.16], [7.291, 5.191, 19.092], [8.753, 3.701, 18.766], [3.275, 1.819, 22.801], [7.086, 1.826, 24.343], [7.408, 0.076, 22.527], [4.793, 3.766, 20.292], [7.083, 8.825, 24.339], [3.274, 5.321, 22.801], [4.755, 10.358, 20.106], [2.155, 7.069, 22.514], [8.526, 8.825, 22.819], [8.818, 8.885, 20.688], [0.76, 5.306, 20.393], [5.582, 6.233, 18.447], [4.683, 0.072, 22.32], [9.903, 1.816, 24.289], [9.934, 0.063, 22.334], [9.939, 7.032, 20.227], [7.808, 1.828, 18.691], [0.874, 0.586, 15.76], [6.915, 9.895, 15.822], [7.12, 4.39, 14.181], [9.984, 0.259, 16.792], [0.944, 3.631, 18.266], [1.221, 9.019, 13.93], [4.588, 1.331, 16.22], [8.959, 10.374, 18.604], [9.378, 1.763, 17.212], [5.294, 9.476, 15.724], [6.456, 0.878, 14.471], [4.581, 7.534, 16.851], [5.294, 8.848, 18.586], [2.019, 9.882, 15.134], [9.249, 6.964, 16.673], [6.365, 4.745, 15.701], [0.888, 1.9, 20.335], [9.638, 9.699, 13.471], [-0.074, 8.898, 16.97], [1.508, 5.093, 13.296], [2.64, 8.888, 16.453], [3.065, 7.263, 18.644], [3.247, 0.316, 14.576], [2.437, 5.186, 16.898]]}, "notes_on_the_results": {"known_limit": "Where our DFT code holds a lanthanide's 4f shell in the core, it uses pslibrary's PAW files with an added f projector. That projector was set by agreement with VASP, so a repeat in VASP isn't wholly independent. "}, "run_times": ["melt and quench of 2 cells with the learned potential PET-MAD, 64 runs (168 atoms): 2,203 to 5,305 s each on 4 vCPUs (AMD EPYC, Intel Xeon).", "r²SCAN relaxation in our DFT code, 128 runs (168 atoms): 153 to 782 s each on 16 vCPUs (AMD EPYC, Intel Xeon).", "HSE06 single point in our DFT code, 4 runs (168 atoms): 536 to 917 s each on 16 vCPUs (AMD EPYC)."]}